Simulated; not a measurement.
{"formula": "RbKRu2S4", "space_group": "C2", "property": "Bader charges", "method": {"name": "r²SCAN+rVV10, with Bader's analysis of the density", "program": "our DFT code", "known_error": "In our tests on over 100 crystals, our DFT code's and VASP's mean charges of an element differed by 0.01 e in the median, and by about 0.3 e at most, in perchlorates, where our DFT code's match a calculation with all the electrons."}, "notes": ["A Bader charge is not an oxidation state: in a salt it's usually smaller, and in an alloy it also counts how the atoms share the space.", "Our own script averages the atoms' charges, and gives any maximum of the density on a bond between two like atoms of a non-metal or metalloid to those atoms.", "The remaining notes are on the crystal's structure and ground state.", "r²SCAN+rVV10 can choose the wrong magnetic order, or give one to a crystal that really has none."], "caution": "The crystal's structure or ground state is in some doubt; see the notes after the results.", "structure": {"cell": {"a": 7.046, "b": 11.201, "c": 5.419, "beta": 112.95}, "sites": [["Rb", "2a", 0, 0, 0], ["K", "2b", 0, 0.2837, 0.5], ["Ru", "2a", 0, 0.6433, 0], ["Ru", "2b", 0, 0.6435, 0.5], ["S", "4c", 0.1973, 0.5304, 0.3513], ["S", "4c", 0.201, 0.7549, 0.8529]], "relaxed_in": "r²SCAN+rVV10", "starting_structure": "a calculated one from the Open Quantum Materials Database"}, "values": {"mean_charges_e": {"Rb": 0.81, "K": 0.84, "Ru": 0.54, "S": -0.68}, "mean_basin_volumes_Å3": {"Rb": 26.0, "K": 21.4, "Ru": 17.3, "S": 28.7}}, "ground_state": {"method": "r²SCAN+rVV10", "program": "our DFT code", "energy_above_hull_meV_per_atom": 122, "magnetic_order": "ferrimagnetic"}, "notes_on_the_results": {"notes": ["The remaining notes are on the crystal's structure and ground state.", "Its opposed Ru moments are equal, as in an antiferromagnet, and it counts as ferrimagnetic only because no symmetry relates their sites.", "Calculated moments can open a gap as narrow as this crystal's in one that is really a metal, as r²SCAN's do in TaSe₂, though a real gap may also be wider.", "The ground state leaves out spin–orbit coupling, which is strong on Ru, and can change or remove the moments, and with them the order and any gap."]}, "run_times": {"this_property": ["Our DFT code, r²SCAN+rVV10 single point with Bader charges (8 atoms, 480 k-points, spin-polarised): 99 s on 16 vCPUs (Intel Xeon)."]}}